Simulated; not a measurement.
{"property": "hyperfine couplings of a paramagnetic defect, as ESR and ENDOR would see them", "host": "rock-salt MgO", "formula": "MgO", "defect": "Fe on a site of Mg", "symbol": "Fe_Mg", "charge": 1, "spin_S": "5/2", "method": "Every coupling is calculated by DFT, and not measured, in the plane-wave PAW program VASP 6.6.1 (a patched build), with the tensors as in Szász, Hornos, Marsman and Gali (Phys. Rev. B 88, 075202). Each is under its method's name: the screened hybrid HSE06; DD-PBE0, an unscreened hybrid with a share of 1/ε∞ = 0.333 of exact exchange (with ε∞ from r²SCAN in our DFT code); the meta-GGA r²SCAN; or the GGA PBEsol. With less exact exchange a trapped carrier tends to spread further. The cell has 160 sites, on r²SCAN's lattice from our DFT code, with the Γ point alone, a cutoff of 405 eV and the PAW files Fe_pv, Mg_pv and O. The starting structure and the spin came from an earlier search over sites, shapes and spins, in r²SCAN and HSE06 in our DFT code. HSE06 relaxed it at that spin, aiming at forces under 0.05 eV/Å. Each method was then made self-consistent at that one structure and spin, from HSE06's orbitals. The contact term includes VASP's perturbative term for the core's polarisation at Fe and O, which VASP finds with a GGA's potential in every method. No zero-field splitting is given, since this method can't give one for spins on heavier atoms or on separate anions. The calculation is scalar-relativistic, with no spin–orbit coupling, and so has no g shift and no orbital term. It has no vibrations either. Nuclear spins, moments and abundances are from EasySpin's table, after Stone (IAEA INDC(NDS)-0658 and 0650).", "lab_check": "For transition-metal guests' own nuclei, the method missed its check against 28 measured couplings: HSE06's median error in a coupling's size was 39%, with 8 within 30%. DD-PBE0's was 39%, r²SCAN's 51% and PBEsol's 48%. Even the 16 d³ and d⁵ ions of V to Fe, which have little orbital moment, were all too small in size in HSE06, by 30 to 57%. The 5 d⁷ and d⁸ ions of Co, Ni and Cu, whose orbital term is left out, were all too large, by 15 to 216%. For nuclei other than transition-metal guests' own, the method passed its check against 73 measured couplings of 45 centres: HSE06's median error in a coupling's size was 7%, with 65 within 30%. DD-PBE0's was 7%, r²SCAN's 10% and PBEsol's 19%. HSE06's median error in 16 measured quadrupole couplings' sizes was 8%, and 58 of 71 centres had the point group of their source's model. Signs weren't checked, and many of the measured values were read from abstracts or from others' tables. Another 8 measured centres have no finished calculation.", "known_error": "In tests in HSE06 on a few centres, the largest coupling of the atom with the most spin changed by up to 7% in a cell twice as large (5 centres, in SiC, AlN, Si₃N₄ and HfO₂), by up to 3% with a higher cutoff and finer grids (9 centres), and by under 1% when relaxed further (10). In the first two of those tests, weaker couplings changed by up to 11% and 6%. All of those were at the Γ point. For five more centres in smaller cells of InGaZnO₄, In₂O₃ and ZnO, three of them at a mean-value point, the higher cutoff and finer grids changed none by over 4%. In narrower gaps the spin reaches further, and the errors are larger: for Se⁺ in Si, in PBEsol, 512 sites on a mesh changed the nearest Si's coupling by about 20%, and a weaker one by over a factor of two. Each PAW file was tested on a few small radicals or free ions, against all-electron X2C in PySCF in the same functional, with the coupling's operator by our own code. Each isotope below has VASP's error in a for the worst test with s-like spin, and for the worst with pure p or d spin, whose a comes from polarisation alone, where there was such a test. Those errors are percentages of the all-electron HSE06 value, and a positive one lies on the side away from zero. With p or d spin, much of r²SCAN's and PBEsol's difference from HSE06 in a is this error in the core's treatment, so b and the atoms' spins compare the functionals more fairly. The field gradients weren't tested in that way. Quadrupole couplings of B, Zn, Ga, Ge and In may be somewhat off. Searching 47 defects again, with three times the random moves, found a state that was over 0.1 eV lower at 5 of their 154 stable charges (3%), all in oxides.", "definitions": "Couplings are for H = S·A·I, with the state's whole spin S, and include the sign of the isotope's magnetic moment. The isotropic part a is the contact term. The axial part b is half of the dipolar principal value of largest size, so an axial tensor has a + 2b along its axis and a − b across it. At g = 2, 28.0 MHz splits a line by 1 mT. Vzz is the electric field gradient's principal value of largest size, and η is |Vxx − Vyy|/|Vzz|. In the methods other than HSE06, b and Vzz are from the principal values whose axes lie nearest to HSE06's. An atom's spin is the net spin, in electrons, of all the space that is nearer to it than to any other atom, so a vacancy's is shared among its neighbours. The parts by angular momentum are those within its PAW sphere, which misses much of a diffuse orbital and can take in some of a neighbour's. Places are in Å from the defect's middle. They and the axes are in the Cartesian frame of the primitive cell below. A small v is a vacancy.", "notes": ["Spin lies in the d shell of Fe. Except in high-spin d⁵ and octahedral d³, the missing orbital term can change its couplings by up to a factor of three, or even their sign."], "structure_in_HSE06": {"in_words": "One Fe lies on a 6-fold site of Mg, with 6 O at 2.05 Å.", "atoms_as_element_x_y_z_spin": ["Fe 0.00 0.00 0.00 4.27", "O 0.00 0.00 -2.05 0.11", "O 2.05 0.00 0.00 0.11", "O 0.00 2.05 0.00 0.11", "O -2.05 0.00 0.00 0.11", "O 0.00 -2.05 0.00 0.11", "O 0.00 0.00 2.05 0.11"]}, "spin_on_all_atoms_by_element": {"HSE06": {"Fe": 4.27, "Mg": 0.02, "O": 0.71}, "DD-PBE0": {"Fe": 4.33, "Mg": 0.01, "O": 0.65}, "r²SCAN": {"Fe": 4.16, "Mg": 0.03, "O": 0.81}, "PBEsol": {"Fe": 4.02, "Mg": 0.05, "O": 0.93}}, "isotopes": {"⁵⁷Fe": {"I": "1/2", "γ/2π_MHz/T": 1.379, "natural_abundance_percent": 2.119, "tests_on_radicals": {"with pure d spin": {"all_electron_a_in_HSE06_MHz": -40.0, "VASP's_error_percent": {"HSE06": -3, "r²SCAN": 23, "PBEsol": 2}}}}, "¹⁷O": {"I": "5/2", "γ/2π_MHz/T": -5.774, "Q_barn": -0.0256, "natural_abundance_percent": 0.038, "tests_on_radicals": {"with s-like spin": {"all_electron_a_in_HSE06_MHz": -275, "VASP's_error_percent": {"HSE06": 3, "r²SCAN": 15, "PBEsol": 6}}, "with pure p spin": {"all_electron_a_in_HSE06_MHz": -58.8, "VASP's_error_percent": {"HSE06": 5, "r²SCAN": 69, "PBEsol": 19}}, "VASP's_error_in_b_in_HSE06_percent": 2}}}, "about_the_shells": "No symmetry was imposed on the runs. The approximate point group has those of the crystal's operations that keep the nearby atoms within 0.07 Å (0.2 Å in a flexible network, if its bonds match), and the main spins and their couplings within 15%, in HSE06 or on a mesh if one was run. Spins and tensors are averaged over it, since the supercell and its k-point often have less symmetry than the defect. Where they split like nuclei by more than that, the group found is too low. A shell is the nuclei of one element that lie about as far from the defect's middle and whose principal values match within about 5% of the largest, by symmetry or by chance. Its values are their mean, and its place, neighbours and axis are those of one of them. Only the defect's own atoms, those with the most spin and the most strongly coupled are given, and none that lies nearly as close to the defect's image in the next cell. The values are for one frozen structure, whose spin can be gathered on fewer atoms than ESR finds. A real centre that hops or tunnels between like distortions shows their average, and one on another of the host's sites may differ.", "approximate_point_group": "Oh", "shells": [{"nucleus": "⁵⁷Fe", "count": 1, "role": "the defect's own and the one with the most spin in HSE06", "place_Å": "0.00 0.00 0.00", "neighbours": "6 O at 2.05 Å", "spin_on_each_atom": {"HSE06": 4.268, "DD-PBE0": 4.332, "r²SCAN": 4.16, "PBEsol": 4.02}, "spin_in_its_sphere_in_HSE06": {"s": 0.011, "p": 0.015, "d": 4.206}, "isotropic_a_MHz": {"HSE06": -21.0, "DD-PBE0": -22.4, "r²SCAN": -16.6, "PBEsol": -16.6}, "core's_part_of_a_in_HSE06_MHz": -29.7, "axial_b_MHz": {"HSE06": 0.0, "DD-PBE0": 0.0, "r²SCAN": 0.0, "PBEsol": 0.0}, "principal_values_in_HSE06_MHz": [-21.0, -21.0, -21.0]}, {"nucleus": "¹⁷O", "count": 6, "place_Å": "2.05 0.00 0.00", "from_the_nearest_atom_with_the_most_spin_Å": 2.05, "neighbours": "1 Fe at 2.05 Å and 5 Mg at 2.12 to 2.18 Å", "spin_on_each_atom": {"HSE06": 0.113, "DD-PBE0": 0.105, "r²SCAN": 0.127, "PBEsol": 0.142}, "spin_in_its_sphere_in_HSE06": {"s": 0.006, "p": 0.093}, "isotropic_a_MHz": {"HSE06": -10.1, "DD-PBE0": -10.1, "r²SCAN": -12.0, "PBEsol": -9.87}, "core's_part_of_a_in_HSE06_MHz": 3.1, "axial_b_MHz": {"HSE06": -2.57, "DD-PBE0": -2.54, "r²SCAN": -2.62, "PBEsol": -2.35}, "principal_values_in_HSE06_MHz": [-15.2, -7.49, -7.49], "axis_of_b_in_HSE06": "1.00 0.00 0.00", "quadrupole_coupling_eQVzz/h_MHz": {"HSE06": -1.6, "DD-PBE0": -1.61, "r²SCAN": -1.56, "PBEsol": -1.44}, "η_in_HSE06": 0.0}], "agreement_between_methods": {"about": "Each is against HSE06. The overlap is 1 − Σ|s − s′|/Σ(|s| + |s′|) over all atoms, and is 1 where their spins are the same. The counts and the mean are over the shells above that have a principal value of 5 MHz or more in HSE06, and the mean is of the changes' sizes, in the principal value whose axis lies nearest to that of HSE06's largest.", "DD-PBE0": {"overlap_of_the_atoms'_spins": 0.99, "shells_with_the_same_sign_of_a": "2 of 2", "same_strongest_shell": true, "mean_change_in_the_largest_principal_value_percent": 3}, "r²SCAN": {"overlap_of_the_atoms'_spins": 0.98, "shells_with_the_same_sign_of_a": "2 of 2", "same_strongest_shell": false, "mean_change_in_the_largest_principal_value_percent": 17}, "PBEsol": {"overlap_of_the_atoms'_spins": 0.95, "shells_with_the_same_sign_of_a": "2 of 2", "same_strongest_shell": true, "mean_change_in_the_largest_principal_value_percent": 12}}, "host_crystal": {"space_group": "Fm-3m", "primitive_cell_Å": ["2.1019 -2.1019 0.0000", "-2.1019 0.0000 -2.1019", "2.1019 2.1019 0.0000"], "supercell_matrix": [[1, 4, 5], [-1, -2, 3], [3, -2, -1]], "nearest_image_Å": 12.6}, "run_times": ["a rough start in PBEsol or PBEsol+U, an HSE06 relaxation, and the couplings in HSE06 and then in the three other methods, in VASP (160 atoms): 3,088 s on 16 vCPUs (AMD EPYC)."]}